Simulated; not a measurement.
{"title": "First ligand exchange, on α-cristobalite SiO₂(101) with 4.9 single silanols per nm²: SiMe₃(NHSiMe₃) binds at O–H and loses NHSiMe₃ as SiMe₃(NH₂)", "sort": "first ligand exchange", "process": "Steps of this sort occur in a precursor's half-cycle of atomic layer deposition. These molecules and this surface are one of many combinations that were calculated for comparison, and need not be a working process.", "equation": "O–H* + SiMe₃(NHSiMe₃) → O–SiMe₃* + SiMe₃(NH₂)", "notation": "A star marks what is bound to the surface. Me is methyl, NHSiMe₃ is trimethylsilylamido and NH₂ is amido.", "surface": "α-cristobalite SiO₂(101) with 4.9 single silanols per nm²", "molecules": ["SiMe₃(NHSiMe₃), hexamethyldisilazane (HMDS)", "SiMe₃(NH₂), aminotrimethylsilane"], "series": [{"series": "on several surfaces: SiMe₃(NHSiMe₃) binds at X–H and loses NHSiMe₃ as SiMe₃(NH₂)", "what_changes": "the surface", "here": "α-cristobalite SiO₂(101) with 4.9 single silanols per nm²"}, {"series": "on α-cristobalite SiO₂(101) with 4.9 single silanols per nm²: SiMe₃L binds at O–H and loses L as HL", "what_changes": "the ligand L", "here": "NHSiMe₃"}, {"series": "on α-cristobalite SiO₂(101) with 4.9 single silanols per nm²: SiMe₃(NHSiMe₃) binds at O–H and loses L as HL", "what_changes": "which ligand L reacts", "here": "NHSiMe₃"}, {"series": "on α-cristobalite SiO₂(101) with 4.9 single silanols per nm²: SiMe₃(NHSiMe₃) binds at O–H and loses NHSiMe₃ as SiMe₃(NH₂), with or without a helper, whose own adsorption counts in energies from the gas", "what_changes": "the helping molecule", "here": "none"}], "method": {"slab": "The slab was cut from the bulk crystal, with two sheets of tetrahedra. Its lowest layers are held at the bulk's places, and their cut bonds are capped with H. Its top was annealed with the learned potential PET-MAD-S 1.6, and r²SCAN+rVV10 then chose among several forms. The cell has r²SCAN+rVV10's own lattice constants. For this record DFT relaxed all but the 40 held atoms of the slab's 112 (Si₃₂H₁₆O₆₄), in a periodic cell of 12.86 by 12.86 Å at 99° (1.63 nm²) that is 27.5 Å high.", "dft": "Plane-wave PAW DFT in our DFT code, with a cutoff of 540 eV (around which the plane waves fade out), the Γ point alone, Gaussian smearing of 0.01 eV and a dipole correction. Each gas is one molecule in a box, at the same cutoff. Structures were converged on r²SCAN+rVV10's own forces, to 0.03 eV/Å unless a doubt says otherwise, by our optimiser, in which a learned potential only chooses the next point. Each energy is then a single point with a search for lower electronic states, magnetic ones included. The values in HSE06-D3(BJ), rev-vdW-DF2, RPBE and ωB97M-V are such single points on r²SCAN+rVV10's structures, and not those methods' own minima or saddles. RPBE has no dispersion term, so can put a state that dispersion binds, as it does a large adsorbed molecule, far too high.", "search": "Paths were searched with the potential PET-MAD (PET-MAD-S 1.6, learned from r²SCAN without spin), with D3(BJ) added. From 4 choices of reacting atoms it relaxed 206 poses with the bonds half made, tried to climb from 32 of them to saddles, and drove the bonds from 20 other starts, and found 33 paths, repeats included. The choices were of these sorts: at an OH bonded to one Si, with that group's own hydrogen; at an OH bonded to one Si, whose proton is passed on by an OH bonded to one Si. A second learned potential made 156 further searches for saddles and relaxed 200 poses of the adsorbed gas. The path that is given began as the second potential's proposal. 9 of the lowest paths were then tried in DFT. The record gives one that runs downhill from the gas if there is one, and otherwise the lowest, preferring those without side reactions. Each saddle has a negative curvature in DFT, and was followed down on both sides. A lower path, or another reaction altogether, may exist. Any barrier between the gas and the path's start wasn't searched for in DFT.", "clusters": "A value “on a cluster” is the slab's in ωB97M-V, plus the named method's less ωB97M-V's on C6H23NOSi3, which is cut from each structure around the reacting atoms, with H on its 3 cut bonds. A gas is its own cluster. Those runs are our DFT code's, all-electron and scalar-relativistic, with the functionals in x2c-TZVPPall with added diffuse functions, and with no counterpoise correction. CCSD(T) is on restricted Hartree–Fock orbitals, with a frozen core and frozen natural orbitals, in x2c-TZVPPall, and MP2 adds the step to x2c-QZVPPall with diffuse functions, without extrapolating. Whatever the cluster leaves out, such as most of a molecule's binding by dispersion, stays the hybrid's. As a test of the cut, the change from r²SCAN+rVV10 to ωB97M-V in the barrier differs by 0.03 eV between cluster and slab, or 3% of that value.", "zero_point_terms": "They are harmonic, from the vibrations of 19 atoms at and around the reacting bonds, with all the others held. Each is for r²SCAN+rVV10's own states, and needn't suit a method whose value is between others. None is given for a value whose free molecule isn't wholly among those atoms.", "warnings": "The optimiser's points go through the program's interface for dynamics, which can warn of a trajectory's energy whenever the search jumps to an unrelated structure. A real change of electronic state at a given structure shows against its single point, and is then listed as a doubt."}, "known_errors": ["This sort of step missed our check against measurements. Against 4 measured apparent activation energies, of silanes with silica's OH and of water with Al–CH₃, with zero-point terms added, r²SCAN+rVV10 was off by 0.27 eV on average (31% of their mean size), and too low in 2. On the same structures the error was 0.26 eV (30%) in HSE06-D3(BJ), 0.28 eV (33%) in rev-vdW-DF2, 0.48 eV (56%) in RPBE. Of 5 differences over 0.3 eV between those cases, r²SCAN+rVV10 had the right sign in 3, and was off by 0.45 eV (55%) on average. One reference was measured in supercritical CO₂, and one is our slope through two measured rates. No barrier of a metal precursor, or on a nitride, was checked. As a rough test of energies, one molecule's ligand exchanges in r²SCAN+rVV10 released this share of a whole cycle's measured heat, which includes the film's condensation: 72% for Al₂O₃.", "In 97 random steps of this kind, searched with one potential, a second search with twice the tries found a path more than 0.1 eV lower, or one with no barrier, in 16, where barriers averaged 0.9 eV. Three slower ones hadn't ended, and neither search can find a mechanism that wasn't among its routes.", "On our structures, mostly of non-metals, VASP's single points repeated 133 of r²SCAN+rVV10's barriers to 0.008 eV on average (1% of their mean size), and 159 reaction energies to 0.012 eV (1%). A finer k-mesh moved such values by under 0.01 eV on average (under 1%), and by 0.17 eV at most.", "Energies are electronic ones, extrapolated to no smearing, with no zero-point, thermal or entropy terms and no spin–orbit coupling. They hold for this slab and coverage, and the slab's size wasn't varied for this case."], "reacting_bonds": {"site_and_mechanism": "at an OH bonded to one Si, with that group's own hydrogen", "bonds_to_form": ["H109–N130", "Si113–O105"], "bonds_to_break": ["O105–H109"], "bonds_free_to_break_or_stay": ["Si113–N130"]}, "outcome": "One saddle was found on the path.", "values": [{"quantity": "barrier", "definition": "The energy of the saddle less that of the path's start.", "eV": {"r²SCAN+rVV10": 0.8, "CCSD(T) on a cluster": 0.82, "HSE06-D3(BJ)": 0.87, "rev-vdW-DF2": 0.75, "RPBE": 0.97, "ωB97M-V": 0.76}, "agreement": "The slab's 4 methods with dispersion span 0.12 eV, or 15% of r²SCAN+rVV10's value.", "zero_point_term_to_add_eV": {"r²SCAN+rVV10": 0.05}}, {"quantity": "saddle's energy from the gas", "definition": "The energy of the saddle less that of the reactants apart. It's negative where the saddle lies below the gas's level.", "eV": {"r²SCAN+rVV10": -0.13, "CCSD(T) on a cluster": -0.09, "HSE06-D3(BJ)": -0.14, "rev-vdW-DF2": -0.08, "RPBE": 1.23, "ωB97M-V": -0.16}, "agreement": "The slab's 4 methods with dispersion agree on the sign, and span 0.08 eV, or 62% of r²SCAN+rVV10's value. RPBE, without dispersion, has the opposite sign to r²SCAN+rVV10."}, {"quantity": "reverse barrier", "definition": "The energy of the saddle less that of the path's end.", "eV": {"r²SCAN+rVV10": 1.17, "CCSD(T) on a cluster": 1.21, "HSE06-D3(BJ)": 1.25, "rev-vdW-DF2": 1.05, "RPBE": 1.35, "ωB97M-V": 1.14}, "agreement": "The slab's 4 methods with dispersion span 0.20 eV, or 17% of r²SCAN+rVV10's value.", "zero_point_term_to_add_eV": {"r²SCAN+rVV10": 0.04}}, {"quantity": "largest rise", "definition": "Each method's own largest rise from one state to a later one, between the reactants and the products, among the states that it calculated. In r²SCAN+rVV10 it's from the path's start to the saddle.", "eV": {"r²SCAN+rVV10": 0.8, "CCSD(T) on a cluster": 0.82, "HSE06-D3(BJ)": 0.87, "rev-vdW-DF2": 0.75, "RPBE": 1.23, "ωB97M-V": 0.76}, "agreement": "The slab's 4 methods with dispersion span 0.12 eV, or 15% of r²SCAN+rVV10's value.", "zero_point_term_to_add_eV": {"r²SCAN+rVV10": 0.05}}, {"quantity": "adsorption energy", "definition": "The energy of the path's start less that of the reactants apart. It's negative where the gas binds, before it reacts. Only places near the reacting sites were searched.", "eV": {"r²SCAN+rVV10": -0.93, "CCSD(T) on a cluster": -0.9, "HSE06-D3(BJ)": -1.01, "rev-vdW-DF2": -0.84, "RPBE": 0.26, "ωB97M-V": -0.92}, "agreement": "The slab's 4 methods with dispersion agree on the sign, and span 0.17 eV, or 18% of r²SCAN+rVV10's value. RPBE, without dispersion, has the opposite sign to r²SCAN+rVV10."}, {"quantity": "reaction energy", "definition": "The energy of the products apart less that of the reactants apart. It's negative where the step releases energy. The surface after was relaxed from this path's end, and may not be in its lowest form.", "eV": {"r²SCAN+rVV10": -0.74, "CCSD(T) on a cluster": -0.74, "HSE06-D3(BJ)": -0.79, "rev-vdW-DF2": -0.68, "RPBE": -0.55, "ωB97M-V": -0.74}, "agreement": "The slab's 4 methods with dispersion agree on the sign, and span 0.11 eV, or 15% of r²SCAN+rVV10's value. RPBE, without dispersion, has the same sign as r²SCAN+rVV10."}, {"quantity": "reaction energy to the lowest product found", "definition": "The same equation's energy, to the lowest product of a separate search over sites and conformers, which a learned potential proposed and DFT relaxed. No path to that product was calculated. This case's series take this value. Its route or site, before it relaxed: at an OH bonded to one Si, with that group's own hydrogen. In it O98 is bonded to Si74 and Si113; Si113 is bonded to O98, C122, C118 and C114.", "eV": {"r²SCAN+rVV10": -0.83, "HSE06-D3(BJ)": -0.89, "rev-vdW-DF2": -0.78, "RPBE": -0.52, "ωB97M-V": -0.84}, "agreement": "The slab's 4 methods with dispersion agree on the sign, and span 0.11 eV, or 13% of r²SCAN+rVV10's value. RPBE, without dispersion, has the same sign as r²SCAN+rVV10."}, {"quantity": "reaction energy before anything leaves", "definition": "The energy of the path's end less that of the reactants apart.", "eV": {"r²SCAN+rVV10": -1.3, "CCSD(T) on a cluster": -1.3, "HSE06-D3(BJ)": -1.39, "rev-vdW-DF2": -1.14, "RPBE": -0.12, "ωB97M-V": -1.3}, "agreement": "The slab's 4 methods with dispersion agree on the sign, and span 0.25 eV, or 19% of r²SCAN+rVV10's value. RPBE, without dispersion, has the same sign as r²SCAN+rVV10."}, {"quantity": "desorption energy of what leaves", "definition": "The energy of the products apart less that of the path's end. It includes the surface's relaxation afterwards, and no barrier to it was searched for.", "eV": {"r²SCAN+rVV10": 0.56, "CCSD(T) on a cluster": 0.56, "HSE06-D3(BJ)": 0.6, "rev-vdW-DF2": 0.46, "RPBE": -0.43, "ωB97M-V": 0.57}, "agreement": "The slab's 4 methods with dispersion agree on the sign, and span 0.14 eV, or 25% of r²SCAN+rVV10's value. RPBE, without dispersion, has the opposite sign to r²SCAN+rVV10."}], "rate_constants": {"about": "log₁₀ of rates in s⁻¹ over one saddle at one site, by harmonic transition-state theory. Each takes its method's energies, and r²SCAN+rVV10's quantum vibrations of the atoms that the zero-point terms cover, with those under 50 cm⁻¹ raised to that. The spread is that of the methods with dispersion. It isn't the whole error, since tunnelling, other paths, anharmonic motion and the other atoms' entropy are left out. None is given where a barrier is too low for the theory, or from a molecule that the method binds by under 3kT. They haven't been checked against measurements, and aren't rates of growth or etching.", "tables": [{"of": "From the path's start over the saddle. The molecule can desorb instead, so this doesn't rank gases by how readily they react.", "rates": [{"celsius": 100, "log10_per_second": {"r²SCAN+rVV10": 0.7, "CCSD(T) on a cluster": 0.4, "HSE06-D3(BJ)": -0.3, "rev-vdW-DF2": 1.3, "RPBE": null, "ωB97M-V": 1.2}, "spread_in_decades": 1.6}, {"celsius": 200, "log10_per_second": {"r²SCAN+rVV10": 3.1, "CCSD(T) on a cluster": 2.9, "HSE06-D3(BJ)": 2.3, "rev-vdW-DF2": 3.5, "RPBE": null, "ωB97M-V": 3.5}, "spread_in_decades": 1.2}, {"celsius": 300, "log10_per_second": {"r²SCAN+rVV10": 4.7, "CCSD(T) on a cluster": 4.5, "HSE06-D3(BJ)": 4.0, "rev-vdW-DF2": 5.0, "RPBE": null, "ωB97M-V": 5.0}, "spread_in_decades": 1.0}, {"celsius": 400, "log10_per_second": {"r²SCAN+rVV10": 5.8, "CCSD(T) on a cluster": 5.6, "HSE06-D3(BJ)": 5.2, "rev-vdW-DF2": 6.1, "RPBE": null, "ωB97M-V": 6.1}, "spread_in_decades": 0.9}]}, {"of": "Backwards from the path's end over the saddle. The molecule can desorb instead, so this doesn't rank gases by how readily they react.", "rates": [{"celsius": 100, "log10_per_second": {"r²SCAN+rVV10": -4.5, "CCSD(T) on a cluster": -5.0, "HSE06-D3(BJ)": -5.6, "rev-vdW-DF2": -2.9, "RPBE": null, "ωB97M-V": -4.1}, "spread_in_decades": 2.7}, {"celsius": 200, "log10_per_second": {"r²SCAN+rVV10": -1.1, "CCSD(T) on a cluster": -1.5, "HSE06-D3(BJ)": -2.0, "rev-vdW-DF2": 0.1, "RPBE": null, "ωB97M-V": -0.8}, "spread_in_decades": 2.1}, {"celsius": 300, "log10_per_second": {"r²SCAN+rVV10": 1.1, "CCSD(T) on a cluster": 0.7, "HSE06-D3(BJ)": 0.4, "rev-vdW-DF2": 2.1, "RPBE": null, "ωB97M-V": 1.3}, "spread_in_decades": 1.7}, {"celsius": 400, "log10_per_second": {"r²SCAN+rVV10": 2.6, "CCSD(T) on a cluster": 2.3, "HSE06-D3(BJ)": 2.0, "rev-vdW-DF2": 3.5, "RPBE": null, "ωB97M-V": 2.8}, "spread_in_decades": 1.5}]}]}, "states": {"about": "All of these are r²SCAN+rVV10's, unless a key names another method. An atom's number is its place in the cell, and a bonded neighbour is any atom within about 1.3 times the sum of the covalent radii, which at a saddle can be a mere contact. Energies count from the surface before the step, with any arriving gas far away. An imaginary wavenumber is from DFT's curvature along a direction that the optimiser's model gave, so its size is a lower limit. Stiff vibrations are the harmonic ones above 1300 cm⁻¹, of the atoms around the reacting bonds alone. A slab's gap and edges are those of the whole thin slab at its k-points, surface states and underside included, so they aren't the material's own. Where a molecule has no bound empty level, its LUMO is a state of its box. The dipole is the whole cell's, and is positive where its positive end is on top.", "in_order": [{"state": "the surface before the step", "is": "a minimum", "lengths_Å": {"O105–H109": 0.96}, "stiff_vibrations_per_cm": [3799], "bonded_neighbours_Å": {"O105": "H109 0.96, Si81 1.63", "H109": "O105 0.96"}, "bader_charges_e": {"O105": -1.45, "H109": 0.62}, "gap_eV": {"r²SCAN+rVV10": 6.72, "HSE06-D3(BJ)": 7.77}, "band_edges_from_the_vacuum_eV": {"r²SCAN+rVV10": {"highest_filled": -8.31, "lowest_empty": -1.59}, "HSE06-D3(BJ)": {"highest_filled": -9.17, "lowest_empty": -1.4}}, "dipole_e_Å": -0.08}, {"state": "the arriving gas", "is": "a molecule of Si₂C₆H₁₉N", "lengths_Å": {"Si113–N130": 1.73}, "bonded_neighbours_Å": {"Si113": "N130 1.73, C118 1.87, C122 1.87, C114 1.87", "N130": "H140 1.01, Si113 1.73, Si127 1.73"}, "bader_charges_e": {"Si113": 3.02, "N130": -1.99}, "homo_lumo_gap_eV": {"r²SCAN+rVV10": 5.46, "HSE06-D3(BJ)": 5.78}}, {"state": "the path's start", "is": "a minimum", "energy_eV": -0.93, "lengths_Å": {"H109–N130": 1.73, "Si113–O105": 3.59, "O105–H109": 1.01, "Si113–N130": 1.77}, "bonded_neighbours_Å": {"O105": "H109 1.01, Si81 1.62", "H109": "O105 1.01", "Si113": "N130 1.77, C114 1.86, C118 1.87, C122 1.87", "N130": "H140 1.02, Si113 1.77, Si127 1.77"}, "bader_charges_e": {"O105": -1.51, "H109": 0.63, "Si113": 3.01, "N130": -1.92, "sum over the atoms from the gas": 0.09}, "gap_eV": {"r²SCAN+rVV10": 5.29, "HSE06-D3(BJ)": 6.07}, "dipole_e_Å": 0.34}, {"state": "the saddle", "is": "a saddle", "energy_eV": -0.13, "lengths_Å": {"H109–N130": 1.03, "Si113–O105": 2.21, "O105–H109": 1.97, "Si113–N130": 1.9}, "angles_deg": {"O105–H109–N130": 113, "Si113–N130–H109": 103, "H109–O105–Si113": 68, "N130–Si113–O105": 76}, "imaginary_wavenumber_per_cm": 107, "bonded_neighbours_Å": {"O105": "Si81 1.59, Si113 2.21", "H109": "N130 1.03", "Si113": "C118 1.87, C114 1.87, C122 1.91, N130 1.90, O105 2.21", "N130": "H140 1.02, H109 1.03, Si127 1.85, Si113 1.90"}, "bader_charges_e": {"O105": -1.61, "H109": 0.46, "Si113": 2.99, "N130": -1.66}, "gap_eV": {"r²SCAN+rVV10": 5.4, "HSE06-D3(BJ)": 6.12}, "dipole_e_Å": 0.6}, {"state": "the path's end", "is": "a minimum", "energy_eV": -1.3, "lengths_Å": {"H109–N130": 1.01, "Si113–O105": 1.66, "O105–H109": 3.56, "Si113–N130": 4.2}, "bonded_neighbours_Å": {"O105": "Si81 1.61, Si113 1.66", "H109": "N130 1.01", "Si113": "O105 1.66, C122 1.85, C118 1.86, C114 1.87", "N130": "H140 1.01, H109 1.01, Si127 1.72"}, "bader_charges_e": {"O105": -1.69, "H109": 0.39, "Si113": 3.06, "N130": -1.57}, "gap_eV": {"r²SCAN+rVV10": 4.43, "HSE06-D3(BJ)": 5.29}, "dipole_e_Å": 0.21}, {"state": "the surface after the step", "is": "a minimum", "lengths_Å": {"Si113–O105": 1.66}, "bonded_neighbours_Å": {"O105": "Si81 1.61, Si113 1.66", "Si113": "O105 1.66, C122 1.86, C118 1.86, C114 1.87"}, "bader_charges_e": {"O105": -1.69, "Si113": 3.05}, "gap_eV": {"r²SCAN+rVV10": 6.2, "HSE06-D3(BJ)": 6.99}, "band_edges_from_the_vacuum_eV": {"r²SCAN+rVV10": {"highest_filled": -7.35, "lowest_empty": -1.15}, "HSE06-D3(BJ)": {"highest_filled": -8.03, "lowest_empty": -1.04}}, "dipole_e_Å": 0.33}, {"state": "the leaving gas", "is": "a molecule of SiC₃H₁₁N", "lengths_Å": {"H109–N130": 1.01}, "stiff_vibrations_per_cm": [1583, 3558, 3643], "bonded_neighbours_Å": {"H109": "N130 1.01", "N130": "H109 1.01, H140 1.01, Si127 1.73"}, "bader_charges_e": {"H109": 0.37, "N130": -1.55}, "homo_lumo_gap_eV": {"r²SCAN+rVV10": 5.63, "HSE06-D3(BJ)": 6.01}}]}, "structures": {"about": "Positions in Å of the reacting groups and the atoms that hold them, with the vacuum along +z. The slab is periodic in its plane, so two bonded atoms may be printed a cell apart. The minima and saddles are r²SCAN+rVV10's.", "the path's start": "Si81 5.05 12.24 12.77; O105 4.83 11.49 14.19; H109 5.18 11.95 15.02; Si113 4.43 13.92 16.80; C114 4.36 15.14 15.39; H115 4.28 14.65 14.42; H116 3.46 15.75 15.50; H117 5.21 15.81 15.36; C118 2.82 12.99 16.93; H119 2.62 12.41 16.03; H120 1.98 13.68 17.08; H121 2.82 12.29 17.77; C122 4.74 14.83 18.40; H123 5.68 15.38 18.38; H124 4.78 14.14 19.25; H125 3.94 15.55 18.59; C126 8.05 12.81 18.26; Si127 7.43 12.99 16.50; C128 8.25 11.74 15.41; C129 7.76 14.72 15.88; N130 5.68 12.71 16.49; H131 7.59 13.55 18.93; H132 9.13 12.96 18.30; H133 7.84 11.82 18.66; H134 8.02 10.71 15.71; H135 7.95 11.85 14.37; H136 9.34 11.85 15.46; H137 7.37 15.49 16.53; H138 7.35 14.87 14.88; H139 8.85 14.85 15.80; H140 5.47 11.87 17.03", "the saddle": "Si81 5.01 12.15 12.80; O105 4.76 11.34 14.14; H109 6.49 11.05 15.03; Si113 4.66 11.78 16.30; C114 4.04 13.45 15.72; H115 3.21 13.33 15.03; H116 3.71 14.07 16.56; H117 4.80 14.01 15.18; C118 3.53 10.29 16.40; H119 3.44 9.68 15.50; H120 2.53 10.65 16.66; H121 3.84 9.64 17.23; C122 4.87 12.12 18.17; H123 5.43 13.04 18.38; H124 5.34 11.31 18.72; H125 3.87 12.26 18.60; C126 8.35 12.04 18.22; Si127 7.91 12.38 16.44; C128 9.24 11.77 15.31; C129 7.47 14.14 16.12; N130 6.47 11.30 16.03; H131 7.60 12.41 18.93; H132 9.29 12.54 18.44; H133 8.50 10.98 18.40; H134 9.47 10.71 15.47; H135 8.93 11.89 14.27; H136 10.16 12.34 15.44; H137 6.69 14.52 16.77; H138 7.16 14.29 15.08; H139 8.37 14.75 16.28; H140 6.60 10.42 16.53", "the path's end": "Si81 5.15 12.24 12.82; O105 4.98 11.56 14.27; H109 8.44 12.35 14.54; Si113 4.41 11.78 15.81; C114 3.12 13.12 15.74; H115 2.33 12.77 15.07; H116 2.70 13.33 16.72; H117 3.56 14.05 15.35; C118 3.66 10.15 16.31; H119 2.90 9.83 15.59; H120 3.17 10.23 17.29; H121 4.41 9.37 16.39; C122 5.77 12.28 16.96; H123 6.25 13.21 16.64; H124 6.55 11.52 17.02; H125 5.36 12.43 17.97; C126 9.47 10.24 17.59; Si127 9.84 11.61 16.38; C128 11.54 11.27 15.63; C129 9.91 13.29 17.19; N130 8.57 11.63 15.23; H131 8.55 10.43 18.14; H132 10.28 10.13 18.32; H133 9.37 9.29 17.06; H134 11.54 10.29 15.15; H135 11.76 12.04 14.88; H136 12.32 11.30 16.40; H137 8.99 13.49 17.74; H138 10.02 14.07 16.43; H139 10.75 13.37 17.89; H140 8.15 10.76 14.93"}, "run_times": ["search for the step's paths with the learned potential PET-MAD and D3(BJ) (140 atoms): 3,715 s on 16 vCPUs (AMD EPYC).", "first guesses at the step's saddles with the learned potential PET-MAD and D3(BJ) (140 atoms): 690 s on 16 vCPUs (AMD EPYC).", "searches for saddles and their ends with a learned potential, and not DFT, 3 runs (140 atoms): 30 to 259 s each on one shared H100.", "turning groups about their bonds, with no energies: 2 s on 4 vCPUs (AMD EPYC).", "relaxations with a learned potential, and not DFT, 2 runs (124 to 140 atoms): 30 to 55 s each on one shared H100.", "checks of the proposed structures with the learned potential PET-MAD and D3(BJ), 2 runs (140 atoms): 77 to 299 s each on 8 vCPUs (Intel Xeon).", "r²SCAN+rVV10 relaxation in our DFT code, with the learned potential PET-MAD choosing the steps, 11 runs (112 to 140 atoms): 39 to 96 s each on 16 vCPUs (AMD EPYC, Intel Xeon).", "r²SCAN+rVV10 single point in our DFT code, with a search for lower electronic states, 14 runs (112 to 140 atoms): 43 to 120 s each on 16 vCPUs (AMD EPYC, Intel Xeon).", "r²SCAN+rVV10 relaxation of a molecule in our DFT code, with the learned potential PET-MAD choosing the steps, 3 runs (16 to 28 atoms): 38 to 41 s each on 8 vCPUs (AMD EPYC).", "r²SCAN+rVV10 single point of a molecule in our DFT code, with a search for lower electronic states, 3 runs (16 to 28 atoms): 42 to 44 s each on 8 vCPUs (AMD EPYC).", "r²SCAN+rVV10 search for saddles and their ends in our DFT code, with the learned potential PET-MAD choosing the steps (140 atoms): 1,731 s on 16 vCPUs (AMD EPYC).", "search for the lowest product with the learned potential PET-MAD and D3(BJ) (140 atoms): 513 s on 16 vCPUs (Intel Xeon).", "rev-vdW-DF2 single point in our DFT code, with a search for lower electronic states, 2 runs (112 to 124 atoms): 34 to 39 s each on 16 vCPUs (AMD EPYC).", "RPBE single point in our DFT code, with a search for lower electronic states, 2 runs (112 to 124 atoms): 29 s each on 16 vCPUs (AMD EPYC).", "HSE06-D3(BJ) single point in our DFT code, with a search for lower electronic states, 2 runs (112 to 124 atoms): 18 s each on one H200.", "ωB97M-V single point in our DFT code, with a search for lower electronic states, 2 runs (112 to 124 atoms): 28 to 29 s each on one H200.", "rev-vdW-DF2 single point of a molecule in our DFT code, with a search for lower electronic states, 2 runs (16 to 28 atoms): 25 to 39 s each on 8 vCPUs (AMD EPYC).", "RPBE single point of a molecule in our DFT code, with a search for lower electronic states, 2 runs (16 to 28 atoms): 15 to 19 s each on 8 vCPUs (AMD EPYC).", "HSE06-D3(BJ) single point of a molecule in our DFT code, with a search for lower electronic states (28 atoms): 19 s on one H200.", "ωB97M-V single point of a molecule in our DFT code, with a search for lower electronic states (28 atoms): 16 s on one H200.", "HSE06-D3(BJ) single point of a molecule in our DFT code, with a search for lower electronic states (16 atoms): 39 s on 8 vCPUs (AMD EPYC).", "ωB97M-V single point of a molecule in our DFT code, with a search for lower electronic states (16 atoms): 106 s on 8 vCPUs (AMD EPYC).", "rev-vdW-DF2 single points on 4 structures in our DFT code, with a search for lower electronic states (140 atoms): 235 s on 16 vCPUs (Intel Xeon).", "RPBE single points on 4 structures in our DFT code, with a search for lower electronic states (140 atoms): 145 s on 16 vCPUs (AMD EPYC).", "HSE06-D3(BJ) single points on 4 structures in our DFT code, with a search for lower electronic states (140 atoms): 53 s on one H200.", "ωB97M-V single points on 4 structures in our DFT code, with a search for lower electronic states (140 atoms): 105 s on one H200.", "r²SCAN+rVV10 force constants by finite differences in our DFT code, 5 runs (112 to 140 atoms): 117 to 1,263 s each on 16 vCPUs (AMD EPYC).", "r²SCAN+rVV10 force constants by finite differences in our DFT code, 2 runs (16 to 28 atoms): 138 to 1,105 s each on 8 vCPUs (AMD EPYC).", "single points of a molecule or a capped cluster in HSE06-D3(BJ), ωB97M-V, r²SCAN+rVV10, in a triple-zeta basis, in our DFT code, 7 runs (6 to 34 atoms): 5 to 52 s each on 8 vCPUs (AMD EPYC).", "CCSD(T) of a molecule or a capped cluster in a triple-zeta basis, with MP2 in a quadruple-zeta one, in our DFT code, 2 runs (6 to 16 atoms): 7 to 37 s each on 8 vCPUs (AMD EPYC).", "CCSD(T) of a molecule or a capped cluster in a triple-zeta basis, with MP2 in a quadruple-zeta one, in our DFT code, 2 runs (18 to 28 atoms): 50 to 184 s each on 16 vCPUs (AMD EPYC, Intel Xeon).", "CCSD(T) of a molecule or a capped cluster in a triple-zeta basis, with MP2 in a quadruple-zeta one, in our DFT code, 3 runs (34 atoms): 291 to 320 s each on 32 vCPUs (AMD EPYC)."]}